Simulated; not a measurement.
{"formula": "Sr3LaRh8", "space_group": "R3m", "property": "electric field gradients and quadrupole couplings", "method": {"name": "r²SCAN", "program": "dft", "known_error": "In our tests on 74 crystals, 83 quadrupole couplings of various elements lay typically 10% from the measured ones, and within 25% four times in five, though small ones can be far off."}, "notes": ["The gradients are for atoms at rest. Vzz is the tensor's principal value of largest size. A coupling is the size of eQVzz/h, for the isotope's tabulated quadrupole moment Q (Stone, IAEA, INDC(NDS)-0833, 2021). A site's number counts its element's sites in the structure's order."], "values": {"sites": {"Sr1": {"Vzz_1e21_V_per_m2": -0.27, "asymmetry": 0.0, "isotope": "87Sr", "quadrupole_coupling_size_MHz": 2.0, "highest_NQR_line_MHz": 0.333}, "Sr2": {"Vzz_1e21_V_per_m2": -0.27, "asymmetry": 0.0, "isotope": "87Sr", "quadrupole_coupling_size_MHz": 1.98, "highest_NQR_line_MHz": 0.331}, "Sr3": {"Vzz_1e21_V_per_m2": 0.42, "asymmetry": 0.0, "isotope": "87Sr", "quadrupole_coupling_size_MHz": 3.1, "highest_NQR_line_MHz": 0.517}, "La": {"Vzz_1e21_V_per_m2": 0.83, "asymmetry": 0.0, "Vzz_axis": "along c (towards a neighbouring Sr)", "isotope": "139La", "quadrupole_coupling_size_MHz": 4.13, "highest_NQR_line_MHz": 0.884}, "Rh1": {"Vzz_1e21_V_per_m2": -3.84, "asymmetry": 0.0}, "Rh2": {"Vzz_1e21_V_per_m2": -2.6, "asymmetry": 0.0}, "Rh3": {"Vzz_1e21_V_per_m2": -3.95, "asymmetry": 0.34}, "Rh4": {"Vzz_1e21_V_per_m2": -2.95, "asymmetry": 0.5}}}, "structure": {"cell": {"a": 5.438, "c": 26.561}, "sites": [["Sr", "3a", 0, 0, 0], ["Sr", "3a", 0, 0, 0.1241], ["Sr", "3a", 0, 0, 0.4971], ["La", "3a", 0, 0, 0.6234], ["Rh", "3a", 0, 0, 0.3111], ["Rh", "3a", 0, 0, 0.8111], ["Rh", "9b", 0.1661, 0.8339, 0.8953], ["Rh", "9b", 0.1675, 0.8325, 0.3935]], "relaxed_in": "r²SCAN", "starting_structure": "a calculated one from the Alexandria database"}, "ground_state": {"method": "r²SCAN", "program": "dft", "energy_above_hull_meV_per_atom": 2, "magnetic_order": "none"}, "notes_on_the_results": {"notes": ["At Sr1, Sr2, Sr3, Rh1, Rh2, Rh3 and Rh4, a coarser mesh of k-points may change the gradient by up to a quarter, or by 0.04 × 10²¹ V/m² where it is small."]}, "run_times": {"this_property": ["r²SCAN single point with electric field gradients (12 atoms, 864 k-points): 29 s on 16 vCPUs (AMD EPYC).", "r²SCAN single point with electric field gradients (12 atoms, 500 k-points): 51 s on 4 vCPUs (AMD EPYC).", "Together these used 11 vCPU-minutes."]}}